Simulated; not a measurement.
{"formula": "Y6As3TeSe2", "space_group": "C2/m", "property": "optical response and colour of a metal", "method": {"name": "r²SCAN+rVV10", "program": "dft", "known_error": "In our tests on 21 metals, its reflectance near 633 nm missed the measured one by 4 percentage points in the median, but by 19 to 28 in copper, TiN and AuAl₂, and in an earlier test by 38 in VN."}, "notes": ["The spectrum is that of independent particles, without local fields or spin–orbit coupling. The free electrons' damping isn't calculated, but taken as 0.1 eV. The transitions between bands are smeared by 0.1 eV, and their lifetimes, which would smooth peaks and dips, are left out.", "A reflectance is a flat surface's at normal incidence, and the colour is that of its mirror reflection in daylight. They and ε are means over polarisations. The film is free-standing and has that mean ε, and the sunlight is AM1.5G. The sphere is far smaller than the wavelength, and a value for a range is a mean over photon energy. The dip is the lowest clear local minimum from 390 to 750 nm, and its place is only rough.", "The lowest plasmon is taken as the first energy at which ε₁ rises through zero with an ε₂ under 2, or under 5 if that zero is sharp. The strongest peak of energy loss can lie far higher."], "values": {"unscreened_plasma_energy_of_free_electrons_eV": 4.14, "least_unscreened_plasma_energy_over_polarisations_eV": 3.63, "polarisation_of_plasmon_and_onset": "in the direction in which the crystal conducts best", "lowest_plasmon_eV": 1.66, "interband_onset_eV": null, "width_of_clear_window_above_plasmon_eV": 0.33, "reflectance_percent": {"450 nm": 27, "550 nm": 21, "633 nm": 12, "650 nm": 10}, "permittivity_at_633_nm": {"ε1": 3.8, "ε2": 1.5}, "dip_in_reflectance": {"wavelength_nm": 700, "reflectance_percent": 8}, "interband_ε2": {"0.5 eV": 6.2, "0.75 eV": 3.9, "1 eV": 6.1, "1.25 eV": 2.8, "1.5 eV": 1.7, "2 eV": 1.3, "3 eV": 6.8, "5 eV": 9.1}, "colour_CIELAB": {"L*": 52, "a*": -5, "b*": -12, "C*": 13}, "sunlight_absorbed_by_an_opaque_piece_percent": 56, "daylight_through_a_10_nm_film_percent": 70, "width_of_hyperbolic_range_eV": 0.0, "absorption_of_a_small_sphere_in_water_um2_per_um3": {"400 to 700 nm": 8.6, "700 to 1350 nm": 24}, "mean_interband_ε2_from_800_to_2500_nm": 4.0}, "structure": {"cell": {"a": 18.063, "b": 4.117, "c": 8.308, "beta": 103.89}, "sites": [["Y", "4i", 0.1642, 0, 0.0909], ["Y", "4i", 0.1746, 0, 0.5781], ["Y", "4i", 0.4978, 0, 0.7699], ["As", "2a", 0, 0, 0], ["As", "4i", 0.335, 0, 0.668], ["Te", "2c", 0, 0, 0.5], ["Se", "4i", 0.3324, 0, 0.1656]], "relaxed_in": "r²SCAN+rVV10", "starting_structure": "a calculated one from the Alexandria database"}, "ground_state": {"method": "r²SCAN+rVV10", "program": "dft", "energy_above_hull_meV_per_atom": 17, "magnetic_order": "none"}, "notes_on_the_results": {"notes": ["The free electrons' plasma energy is 4.14 eV (4.5 at 34° from a, 4.3 along b and 3.6 at 20° from c). The plasmon is given for light polarised in the direction in which the crystal conducts best. With the transitions between bands, the lowest plasmon lies at 1.66 eV, where that polarisation's ε₁ rises through zero and ε₂, with the free electrons' part, is 1.3.", "Up to 8 eV, the mean ε₂ of the transitions between bands has local peaks of 7.0 at 0.9 eV and 9.1 at 5.2 eV. For light polarised in the direction in which the crystal conducts best, the ε₂ of the transitions between bands is already over 1 at 0.3 eV, the lowest energy that is looked at, so no onset is given. But it falls under 1 higher up. Counting only energies below 5 eV, it stays there longest from 1.46 eV, and that stretch ends at 1.99 eV. It stays under 1 from the plasmon up to 1.99 eV, which is a clear window of 0.33 eV.", "At 633 nm, depending on the polarisation, the reflectance runs from 11 to 15%, a contrast of 4 points.", "Between 0.5 and 5 eV, a small sphere of it in water absorbs with its most prominent peak at 1.45 eV, where its cross-section for each volume is 81 μm² per μm³ and ε is −3.5 + 1.4i for the polarisation that absorbs most. The sphere's plasmon needs ε₁ near −3.5 and a small ε₂.", "From 6.16 eV to 6.85 eV, ε₁ is negative for one polarisation and positive for another, and that is the widest of several such stretches. But to count as hyperbolic it has to be larger in size than ε₂ in both, and no such range is 0.05 eV wide. Within that stretch it comes nearest at 6.23 eV, where ε is −0.41 + 9.0i at 49° from a and 0.36 + 8.0i at 35° from c."]}, "run_times": {"this_property": ["r²SCAN+rVV10 single point with independent-particle optics (12 atoms, 240 k-points, 120-point k-mesh for the optics, 194 bands, k·p interpolation between the k-points): 45 s on 16 vCPUs (AMD EPYC)."]}}